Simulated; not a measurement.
{"formula": "C9H17NO6", "space_group": "P2_1", "property": "band gap under pressure", "method": {"name": "r²SCAN+rVV10, from cells of slightly less and more volume with the shape and atoms relaxed, at 0 K", "program": "dft", "known_error": "In our tests of r²SCAN on nine mostly stiff crystals without moments, the gap's dE/d ln V was on average 1.0 eV from the measured one and its dE/dP 7 meV per GPa, though a soft crystal's error per GPa can be many times that."}, "notes": ["Its molecules, chains or layers are only weakly bound to one another, so the modulus, and any slope per GPa, is rough.", "The remaining notes are on the crystal's structure and ground state.", "The gap in r²SCAN+rVV10 is typically 20 to 30% too narrow, by our tests."], "structure": {"cell": {"a": 4.753, "b": 16.596, "c": 6.528, "beta": 100.17}, "sites": [["C", "2a", -0.0043, 0, 0.2724], ["C", "2a", 0.0178, 0.7551, 0.1664], ["C", "2a", 0.0573, 0.1655, 0.8216], ["C", "2a", 0.1327, 0.9499, 0.6321], ["C", "2a", 0.1987, 0.2051, 0.1763], ["C", "2a", 0.2927, 0.1525, 1.0103], ["C", "2a", 0.2481, 0.9758, 0.4371], ["C", "2a", 0.3817, 0.9345, 0.8086], ["C", "2a", 0.4237, 0.2219, 0.3662], ["H", "2a", 0.0079, 0.1789, 0.2217], ["H", "2a", 0.0471, 0.8136, 0.8837], ["H", "2a", 0.0157, 1.0018, 0.6791], ["H", "2a", 0.0774, 0.2933, 0.7284], ["H", "2a", 0.1276, 0.628, 0.1647], ["H", "2a", 0.1218, 0.1506, 0.6741], ["H", "2a", 0.2319, 0.3979, 0.4794], ["H", "2a", 0.3229, 0.0899, 0.0583], ["H", "2a", 0.2465, 0.7671, 0.1961], ["H", "2a", 0.2765, 0.318, 0.0553], ["H", "2a", 0.2168, 0.4747, 1.0115], ["H", "2a", 0.3376, 0.2575, 0.4811], ["H", "2a", 0.38, 0.9093, 0.2231], ["H", "2a", 0.3805, 0.0296, 0.4763], ["H", "2a", 0.4996, 0.1738, 0.9798], ["H", "2a", 0.395, 0.7548, 0.6746], ["H", "2a", 0.4973, 0.6646, 0.5642], ["O", "2a", 0.0276, 0.4576, 0.8978], ["O", "2a", 0.0444, 0.3815, 0.4025], ["O", "2a", 0.1635, 0.5544, 0.6945], ["O", "2a", 0.3943, 0.8706, 0.9129], ["O", "2a", 0.4158, 0.9127, 0.3743], ["O", "2a", 0.4371, 0.491, 0.1621], ["N", "2a", 0.1015, 0.2805, 0.0537]], "relaxed_in": "r²SCAN+rVV10", "starting_structure": "a measured one from the Crystallography Open Database"}, "values": {"gap_slope_with_pressure_meV_per_GPa": -56.1, "gap_slope_with_log_volume_eV": 1.12, "least_direct_gap_slope_with_log_volume_eV": 1.14, "hydrostatic_bulk_modulus_GPa": 20.0}, "ground_state": {"method": "r²SCAN+rVV10", "program": "dft", "energy_above_hull_meV_per_atom": 132, "band_gap_eV": 5.18, "magnetic_order": "none"}, "notes_on_the_results": {"notes": ["With 2% less and more volume (steps of 0.02 in ln V), and the shape and atoms relaxed, the pressure changes by +0.43 and −0.37 GPa, which is a bulk modulus of 20.0 GPa. Each 1% of volume changes a by 0.30%, b by 0.36% and c by 0.41%, and the angles too.", "The r²SCAN+rVV10 gap changes by −23 meV when squeezed and by +22 meV when stretched, so dE/d ln V is 1.12 eV and dE/dP is −56.1 meV per GPa.", "The least direct gap changes by −23 meV when squeezed and by +22 meV when stretched, so its dE/d ln V is 1.14 eV and its dE/dP is −57.2 meV per GPa.", "The remaining notes are on the crystal's structure and ground state.", "Its volume ends 7% smaller than in the measured structure from which it began. The calculation leaves out thermal and zero-point expansion."]}, "run_times": {"this_property": ["r²SCAN+rVV10 relaxation in a fixed cell, 7 runs (66 atoms, 80 k-points): from 30 s (1 step) to 2.0 min (9 steps) on 16 vCPUs (AMD EPYC), summing to 10 min.", "r²SCAN+rVV10 single point with band energies, 3 runs (66 atoms, bands at 56 k-points): from 28 s (18 k-points) to 33 s (20 k-points) on 16 vCPUs (AMD EPYC), summing to 92 s.", "Together these used 3.2 vCPU-hours."]}}